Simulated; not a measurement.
{"molecule": "CF3CH2OCF2CHF2", "what": "The cross section and rate for the ionisation of 1,1,2,2-tetrafluoroethyl 2,2,2-trifluoroethyl ether by electrons, with its polarisability, in the gas", "formula": "C4H3F7O", "smiles": "FC(F)(F)COC(F)(F)C(F)F", "about": "Each species is calculated as one molecule in vacuum, in its lowest form found. Molecules are chosen to fill series, and some have never been made.", "series": ["The ions of fluorinated ethers with three to five carbons, in the gas"], "method": {"structure": "The lowest form found of the neutral, a singlet, from starts that the learned potential OrbMol-v2 proposed. It was relaxed in ωB97X-D3(BJ), in PySCF.", "cross_section": "The binary-encounter-Bethe (BEB) model of Kim and Rudd (Phys. Rev. A 50, 3954), a formula with no fitted constant, on the binding and kinetic energies of Hartree–Fock orbitals from PySCF 2.15.1. Those are in def2-TZVP. The level with the largest share (98%) of the orbital that ωB97X-D3(BJ)'s ion lacks is moved to ωB97M-V's vertical ionisation energy, as is any that lies above that, and the others keep Hartree–Fock's energies, which are often too deep. The rates depend strongly on those levels, so they're rougher than the peak. It's the total over all the ions that a collision gives, but leaves out excitation followed by autoionisation. Orbitals of like energies are listed together.", "on_G₀W₀'s_levels": "The same sum, on ωB97X-D3(BJ)'s orbitals in that basis, with their binding energies from PySCF's G₀W₀ (density-fitted, by analytic continuation), and with no level moved. Each estimates a band of the photoelectron spectrum, without spin–orbit coupling, though beyond about 20 eV a real band often breaks up into satellites. Levels that DFT puts deeper than 40 eV only keep DFT's energies, and are marked so. A level's make-up is Löwdin's, in the free atoms' orbitals.", "dipole_and_polarisability": "ωB97M-V without its VV10 term, in PySCF, with all electrons in x2c-TZVPPall and diffuse functions. The polarisability is the electronic part alone, from the dipole in small static fields."}, "checks_against_measurements": ["On 13 measured peak cross sections of main-group molecules (etchants, CO2 and halides of Si, Ga, Ge and Sn), BEB on Hartree–Fock's levels is off by a mean of 1.54 Å² (20.6%), and it misses the limits that were set beforehand (20% in values, 50% in their differences, and 85% of those with the right sign). Its mean signed error is -9.8%, and its largest is 3.71 Å². Its differences between related molecules are 38% off, and 10 of the 11 that are clearly not zero have the right sign. On those 13, BEB on G₀W₀'s levels is off by 22.7%, and misses the limits too. On 7 more (alcohols, oxides of nitrogen and C2H2), which are too few to judge, the two are off by 12.5% and 20.6%, or 16.1% and 19.5% with a rough value for SiMe4.", "The rates, and the cross sections away from the peak, aren't checked.", "On 240 measured photoelectron bands up to 20 eV, of 50 small closed-shell molecules with no metal (matched in order), G₀W₀ is off by a mean of 0.24 eV (1.6%) and at most 1.0 eV, which passes the limit of 3% that was set beforehand. On 58 measured first bands of closed shells, many with heavy atoms, G₀W₀ is off by a mean of 0.15 eV (1.3%) and at most 0.5 eV, which passes the limit of 3% that was set beforehand. Radicals' aren't checked.", "On 16 measured polarisabilities (of hydrides, halides, three metallocenes and OsO4), ωB97M-V is off by a mean of 0.31 Å³ (3.6%), which passes the limit of 6% that was set beforehand, as do its trends. Its mean signed error is -2.2%, and its largest is 0.93 Å³. Its differences between related molecules are 11% off, and 23 of the 23 that are clearly not zero have the right sign."], "vertical_ionisation_energy_eV": {"ωB97M-V": 12.48, "PBE0-D3(BJ)": 12.17, "r²SCAN-D4": 11.65, "B2GP-PLYP-D3(BJ)": 12.68}, "Hartree–Fock_orbitals_[binding_eV,kinetic_eV,electrons]": [[14.5, 59.4, 2, "moved to the ionisation energy"], [15.0, 67.9, 2], [15.5, 62.7, 2], [17.0, 70.4, 2], [17.4, 78.8, 2], [17.9, 82.2, 4], [18.3, 91.6, 6], [18.7, 85.3, 4], [19.2, 80.2, 4], [19.7, 83.7, 4], [19.9, 74.4, 2], [21.2, 77.9, 2], [21.6, 64.8, 4], [22.2, 71.4, 2], [22.9, 69.4, 6], [23.1, 61.4, 2], [25.1, 71.0, 2], [25.8, 73.4, 2], [28.3, 63.4, 2], [30.3, 53.4, 2], [40.1, 73.1, 2], [44.7, 105.2, 8], [46.3, 93.9, 4], [47.4, 91.1, 2], [311.8, 436.3, 8], [561.8, 794.3, 2], [717.0, 1013.4, 14]], "BEB_cross_section_Å²": {"15 eV": 0.135, "20 eV": 1.04, "30 eV": 4.96, "50 eV": 10.1, "70 eV": 12.5, "100 eV": 13.7, "200 eV": 12.9, "500 eV": 8.64, "1000 eV": 5.53}, "its_peak": {"eV": 120, "Å²": 13.9}, "BEB_rate_coefficient_for_Maxwellian_electrons_m³_per_s": {"kT = 2 eV": {"value": 2.7e-17, "with_the_methods'_highest_and_lowest_ionisation_energies": [2.5e-17, 3.8e-17]}, "kT = 3 eV": {"value": 4.3e-16, "with_the_methods'_highest_and_lowest_ionisation_energies": [4.1e-16, 5.1e-16]}, "kT = 5 eV": {"value": 5.3e-15, "with_the_methods'_highest_and_lowest_ionisation_energies": [5.2e-15, 5.7e-15]}, "kT = 10 eV": {"value": 4.8e-14, "with_the_methods'_highest_and_lowest_ionisation_energies": [4.8e-14, 4.9e-14]}}, "on_G₀W₀'s_levels": {"G₀W₀_levels_[binding_eV,kinetic_eV,electrons,make-up]": [[12.9, 65.7, 2, "61% O 2p"], [13.5, 74.5, 2, "55% F 2p, 22% C 2p"], [14.1, 69.1, 2, "34% F 2p, 26% O 2p"], [15.4, 83.3, 4, "75% F 2p"], [15.7, 87.9, 4, "86% F 2p"], [15.8, 93.3, 4, "97% F 2p"], [16.3, 88.4, 6, "95% F 2p"], [17.1, 83.3, 6, "91% F 2p"], [17.4, 80.6, 2, "87% F 2p"], [17.7, 54.0, 2, "39% F 2p, 32% C 2p"], [19.3, 79.0, 2, "73% F 2p"], [19.5, 61.2, 4, "51% F 2p, 29% C 2p"], [20.1, 72.5, 2, "60% F 2p, 20% C 2p"], [20.7, 70.7, 4, "63% F 2p, 20% C 2p"], [20.9, 62.5, 4, "48% F 2p, 30% C 2p"], [22.6, 73.1, 2, "48% F 2p"], [23.3, 77.5, 2, "49% F 2p"], [25.2, 64.7, 2, "30% C 2s, 23% C 2p"], [26.9, 54.3, 2, "39% C 2s"], [34.1, 74.8, 2, "55% O 2s, 22% C 2p"], [38.7, 105.6, 8, "82% F 2s"], [40.2, 92.0, 4, "70% F 2s"], [41.4, 89.3, 2, "68% F 2s, 21% C 2s"], [285.2, 435.8, 8, "99% C 1s", "DFT's"], [525.1, 793.8, 2, "100% O 1s", "DFT's"], [675.0, 1012.8, 14, "100% F 1s", "DFT's"]], "BEB_cross_section_Å²": {"15 eV": 0.184, "20 eV": 1.97, "30 eV": 6.94, "50 eV": 12.7, "70 eV": 15.2, "100 eV": 16.4, "200 eV": 15.1, "500 eV": 9.94, "1000 eV": 6.33}, "its_peak": {"eV": 112, "Å²": 16.5}, "BEB_rate_coefficient_for_Maxwellian_electrons_m³_per_s": {"kT = 2 eV": 4.3e-17, "kT = 3 eV": 7e-16, "kT = 5 eV": 8e-15, "kT = 10 eV": 6.6e-14}, "agreement": "Its first level, at 12.90 eV, is 3% above ωB97M-V's vertical ionisation energy. Its peak is 19% above that on Hartree–Fock's levels, and its rate at kT = 3 eV is 64% above theirs."}, "in_ωB97M-V": {"dipole_moment_D": 0.95, "mean_polarisability_Å³": 9.19}, "atoms_in_ωB97X-D3(BJ)_Å": "F 0.000 0.000 0.000; C -1.109 0.758 -0.099; F -1.009 1.499 -1.212; F -1.135 1.593 0.953; C -2.328 -0.150 -0.130; O -3.471 0.682 -0.288; C -4.670 0.084 -0.072; F -4.811 -1.041 -0.816; F -4.803 -0.300 1.227; C -5.783 1.098 -0.406; F -5.720 1.412 -1.720; F -6.984 0.532 -0.152; H -2.365 -0.711 0.816; H -2.227 -0.845 -0.976; H -5.667 2.013 0.199", "run_times": ["ωB97X-D3(BJ) relaxations of a neutral species, with its vibrations, and its single points in four functionals and with spin–orbit coupling, and its ions at that structure, its Hartree–Fock orbitals and its dipole in small fields, in PySCF (15 atoms): 904 s on 8 vCPUs (AMD EPYC).", "ωB97X-D3(BJ) single points of a neutral and its cation, with the neutral's Hartree–Fock orbitals and G0W0 levels, in PySCF (15 atoms): 160 s on 8 vCPUs (Intel Xeon)."]}